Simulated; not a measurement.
{"formula": "K2B2Se3O10", "space_group": "Pnma", "property": "band gap", "method": {"name": "HSE06, without phonons or spin–orbit coupling, but for the values that name the coupling", "program": "dft", "known_error": "In our tests on crystals other than halides to which it gave 4 to 6 eV, HSE06 missed 14 measured band gaps by 0.4 eV on average, nearly always too narrow, and 28 edges of absorption by as much, either way."}, "notes": ["Coordinates of k are in the reciprocal axes of the conventional cell."], "values": {"band_gap_eV": 5.65, "gap_type": "direct", "valence_top_at": "zone-boundary point k = (0, 0, 0.5)", "conduction_bottom_at": "zone-boundary point k = (0, 0, 0.5)", "least_direct_gap_eV": 5.65, "band_gap_with_spin_orbit_eV": 5.64}, "structure": {"cell": {"a": 14.445, "b": 15.657, "c": 4.702}, "sites": [["K", "8d", 0.1365, 0.0514, 0.2384], ["B", "8d", 0.012, 0.6678, 0.2759], ["Se", "4c", 0.1637, 0.25, 0.7467], ["Se", "8d", 0.1153, 0.6385, 0.7767], ["O", "4c", 0.1821, 0.25, 0.4031], ["O", "4c", 0.4469, 0.25, 0.7527], ["O", "8d", 0.0155, 0.6293, 0.5657], ["O", "8d", 0.0609, 0.6047, 0.0898], ["O", "8d", 0.0879, 0.164, 0.8064], ["O", "8d", 0.1748, 0.5518, 0.7061]], "relaxed_in": "r²SCAN", "starting_structure": "a calculated one from the Materials Project"}, "ground_state": {"method": "r²SCAN", "program": "dft", "energy_above_hull_meV_per_atom": 0, "band_gap_eV": 4.62, "magnetic_order": "none"}, "notes_on_the_results": {"notes": ["The conduction bands are as low at the zone-boundary point k = (0, 0.5, 0.5), to within 0.01 eV.", "The gap with spin–orbit coupling is HSE06's, less the 0.01 eV that the coupling takes from the gap in r²SCAN on this structure."]}, "run_times": {"this_property": ["HSE06 single point with band energies (68 atoms, 6 k-points, bands at 6 k-points): 80 s on 32 vCPUs (Intel Xeon).", "r²SCAN+SOC single point with band energies (68 atoms, 12 k-points, with a search for the band edges over many further k-points): 3.4 min on 16 vCPUs (Intel Xeon).", "Together these used 97 vCPU-minutes.", "Of these, the runs added for a study of the band edges with spin–orbit coupling (methods run: r²SCAN+SOC) used 55 vCPU-minutes.", "A calculation may also rest on runs that weren't added for it."]}}